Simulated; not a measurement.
{"step": "CH3CH2OH* → CH3CH2O* + H*", "covered_by": "tmm*, 3 in the cell, or 2.9 a nm²", "abbreviations": {"tmm": "trimethylenemethane, C4H6"}, "face": "Ru(0001)", "about": "Part of a network of reactions for the thermal atomic layer deposition of Ru on itself. The slab was cut from the crystal at rev-vdW-DF2's lattice (a = 2.711, c = 4.276 Å), and is 6.4 Å thick, with its lowest 50% of atoms held. In rev-vdW-DF2's tests of this slab with Cl, CO and an adatom, a finer k-mesh than the energies' moved an energy of adsorption by up to 0.01 eV (0.5%), a wider cell (where the site was the same) by 0.01 eV (0.6%), and more held layers by 0.07 eV (3.3%), where the percentages are of those energies' mean size.", "method": "Plane-wave PAW DFT in our DFT code. rev-vdW-DF2 made the structures and vibrations, from starts that learned potentials proposed, and r²SCAN+rVV10, optB88-vdW and RPBE are single points on those structures. optB88-vdW is close kin to rev-vdW-DF2, so their agreement shows little. RPBE has no dispersion, so it binds large fragments too weakly, to the slab and to each other. A star marks what is adsorbed. Energies are electronic, with no zero-point energy unless they say so. PET-MAD ran with D3 dispersion. The slab is Ru64, with its lowest 32 atoms held, in a cell of 1.02 nm² by 25 Å, with a dipole correction. Its k-mesh is 2×2 shifted for structures and 3×3 shifted for energies, which are extrapolated from a Gaussian smearing of 0.2 eV. Each energy had a search for lower electronic states. rev-vdW-DF2's also tested for a magnet, and the other methods have spin only where it found one. In a bond or a structure the slab's atoms are marked (s) and the layer's (l), and z is from the slab's highest atom under the layer alone. Atoms count as bonded within 1.22 times the sum of their covalent radii plus 0.1 Å, and hollows of different stacking aren't told apart. Wavenumbers are with the slab held still, so by the reduced mass the stretch of a bond to one of its atoms is too low, by up to about half where that atom is much the lighter. The layer is held still too, so the stretch of a heavy atom's bond to one of its light atoms can be several times too low. The layer's copies are spectators, and whatever the equation names is added to them. Every structure has that same count, which stay whole on the slab but are arranged anew, and its energy is taken against the layer alone, as its own search arranged it, which needn't be the lowest way. What is added can squeeze the spectators into the rest of a small cell, which can cost more than on a wide face at this coverage. Only a metal atom that is added, bare or in a complex, may bond to spectators, and not if one of its ligands is their like. Any other bond to one counts as another species, and so as another step. Whether such a layer would form, or last at a process's temperature, isn't tested here. Each reactant and product is at its lowest found, in a cell of its own with the whole layer.", "the_layer_alone_in_rev-vdW-DF2": {"copies_by_their_bonds": {"C to 1 Ru (×3)": 2, "C to 1 Ru (×4)": 1}}, "search": "The learned potential PET-MAD began 18 scans and 40 guesses with the bonds half made, tried tops in 64 further arrangements of the spectators, and refined the lowest. DFT tried 3 of its lowest paths, and a lower one may exist. Moves between sites, of the spectators too, are taken to be faster than the step.", "known_errors": ["Against 15 barriers of small molecules on Ru, Rh, Ir and NiAl, derived from measurements (three are those of functionals that match molecular beams, one of them RPBE), the mean absolute error was 0.41 eV (46% of the mean size) in rev-vdW-DF2, 0.50 (55%) in r²SCAN+rVV10, 0.35 (39%) in optB88-vdW and 0.16 (18%) in RPBE. On average rev-vdW-DF2 put the 7 from the gas 0.56 eV (77%) too low, the 5 splittings on the surface 0.29 eV (31%) too low and the 3 recombinations 0.28 eV (22%) too high. In rev-vdW-DF2, 29 differences between them of over 0.2 eV (0.87 on average) were 58% off, and 86% had the right sign. So rev-vdW-DF2 missed our pass mark (0.2 eV and 25%, with differences under 50% off and 85% right in sign). RPBE met it. Trends between faces are barely tested. No measured case had a halogen, a precursor or a large ligand, or was on Mo or a silicide.", "That check is of clean faces. Among spectators only two values were checked, water's binding among O on Ru and CO's barrier to burning among O on Rh (with 0.44 of a layer, against the measured 0.5), and the mean absolute error was 0.18 eV (20% of the mean size) in rev-vdW-DF2, 0.33 (37%) in r²SCAN+rVV10, 0.18 (21%) in optB88-vdW and 0.27 (30%) in RPBE. These are too few for a pass.", "A lower arrangement may exist. A fragment that is no step's reactant has seldom had such a start.", "Of 161 random states and tops on covered faces, a search twice as long from another seed found one lower by over 0.1 eV for 29 (18%), by 1.12 eV at most, and only a higher one for 25. It found one for 1 of the 2 that had none.", "In 14 random cases with no spin in the narrower cells, VASP's r²SCAN+rVV10 gave the saddles' heights over their two ends within 0.008 eV of this program's on average (1.0% of their mean size), and 0.04 eV at worst."], "outcome": "The top is a saddle that was converged on DFT's forces, with a negative curvature along its mode. DFT relaxations from its two sides gave the structures before and after it. Those could stop at 0.05 eV/Å, so either may be a shelf and no true minimum.", "top_above_the_reactants_eV": {"covered": {"rev-vdW-DF2": 0.73, "r²SCAN+rVV10": 0.64, "optB88-vdW": 0.8, "RPBE": 1.64, "range": "1.00 eV, 105% of their mean size (0.16 eV without RPBE)"}, "clean": {"rev-vdW-DF2": 0.72, "r²SCAN+rVV10": 0.77, "optB88-vdW": 0.77, "RPBE": 0.85}}, "top_above_the_free_molecule_eV": {"covered": {"rev-vdW-DF2": 0.41, "r²SCAN+rVV10": 0.27, "optB88-vdW": 0.38, "RPBE": 1.72, "range": "1.45 eV, 209% of their mean size (0.14 eV without RPBE)", "signs": "agree"}, "clean": {"rev-vdW-DF2": -0.12, "r²SCAN+rVV10": -0.25, "optB88-vdW": -0.11, "RPBE": 0.83}}, "top_above_the_products_eV": {"covered": {"rev-vdW-DF2": 1.16, "r²SCAN+rVV10": 1.29, "optB88-vdW": 1.14, "RPBE": 0.94, "range": "0.35 eV, 31% of their mean size (0.15 eV without RPBE)"}, "clean": {"rev-vdW-DF2": 1.47, "r²SCAN+rVV10": 1.6, "optB88-vdW": 1.47, "RPBE": 1.39}}, "reaction_energy_eV": {"covered": {"rev-vdW-DF2": -0.43, "r²SCAN+rVV10": -0.64, "optB88-vdW": -0.34, "RPBE": 0.7, "range": "1.34 eV, 254% of their mean size (0.30 eV without RPBE)", "signs": "differ, but only by RPBE's"}, "clean": {"rev-vdW-DF2": -0.75, "r²SCAN+rVV10": -0.83, "optB88-vdW": -0.7, "RPBE": -0.54}}, "rise_of_the_top_from_the_clean_face_eV": {"rev-vdW-DF2": 0.53, "r²SCAN+rVV10": 0.52, "optB88-vdW": 0.49, "RPBE": 0.9, "range": "0.41 eV, 67% of their mean size (0.04 eV without RPBE)", "signs": "agree"}, "rates": {"about": "By transition-state theory, at kT/h over the highest in free energy of the top and the two sides, with no tunnelling, diffusion or count of equivalent paths. Where two fragments meet, a constant is per site, and is to be multiplied by both coverages. The adsorbate's atoms vibrate harmonically on a rigid slab, with imaginary modes and those under 50 cm⁻¹ raised to that, which understates the entropy of what is loosely bound. They leave out the layer's own vibrations and the entropy of its arrangements.", "°C": [200, 300, 400], "forward": {"rev-vdW-DF2_zero_point_change_to_the_top_eV": -0.21, "rev-vdW-DF2_prefactor_over_the_top_at_300_°C_per_s": "1.7e+11", "log10_rate_constant_per_s": {"rev-vdW-DF2": [5.7, 6.7, 7.4], "r²SCAN+rVV10": [6.6, 7.4, 8.0], "optB88-vdW": [4.9, 6.1, 6.9], "RPBE": [-4.0, -1.3, 0.6], "range": [10.6, 8.7, 7.4], "range_without_RPBE": [1.7, 1.3, 1.1]}}, "backward": {"rev-vdW-DF2_zero_point_change_to_the_top_eV": -0.09, "rev-vdW-DF2_prefactor_over_the_top_at_300_°C_per_s": "3.8e+13", "log10_rate_constant_per_s": {"rev-vdW-DF2": [2.1, 4.2, 5.6], "r²SCAN+rVV10": [0.7, 3.0, 4.7], "optB88-vdW": [2.3, 4.3, 5.8], "RPBE": [4.4, 6.1, 7.3], "range": [3.7, 3.1, 2.6], "range_without_RPBE": [1.6, 1.3, 1.1]}}, "from_the_gas": {"about": "Of an ideal gas that is trapped at every collision, and then either leaves or takes this step, on 15 sites a nm². It assumes a free way to where the path begins, which may be a ready hole in the layer, so the real chance may be orders of magnitude lower.", "collisions_per_site_and_s_at_10_Pa": [12000.0, 11000.0, 10000.0], "log10_chance_per_collision_if_the_way_in_is_free": {"rev-vdW-DF2": [-7.0, -6.4, -5.9], "r²SCAN+rVV10": [-5.5, -5.2, -4.9], "optB88-vdW": [-6.7, -6.1, -5.7], "RPBE": [-21.0, -17.9, -15.7], "range": [15.5, 12.7, 10.8], "range_without_RPBE": [1.5, 1.2, 1.0]}}}, "in_rev-vdW-DF2": {"apart": {"CH3CH2OH*": "it lies clear of the slab", "CH3CH2O*": "O to 2 Ru", "H*": "H to 3 Ru"}, "along_the_path": {"before": {"eV_against_the_top_on_the_structures_mesh": -0.58, "parting_O8–H9_Å": 0.99, "bonded": "it lies clear of the slab"}, "top": {"eV_against_the_top_on_the_structures_mesh": 0.0, "parting_O8–H9_Å": 1.33, "bonded": "O to 1 Ru; H to 1 Ru"}, "after": {"eV_against_the_top_on_the_structures_mesh": -1.12, "parting_O8–H9_Å": 2.77, "bonded": "O to 3 Ru; H to 3 Ru"}}, "at_the_top": {"bonds_to_the_slab_Å": {"O8–Ru(s)": [2.29], "H9–Ru(s)": [1.87]}, "own_bonds_Å": {"C1–H2": 1.1, "C1–H3": 1.1, "C1–H4": 1.1, "C1–C5": 1.52, "C5–H6": 1.11, "C5–H7": 1.1, "C5–O8": 1.44}, "bader_charge_e": -0.34, "bader_charges_e": {"C1": 0.03, "H2": 0.01, "H3": 0.0, "H4": -0.0, "C5": 0.47, "H6": -0.0, "H7": 0.01, "O8": -1.02, "H9": 0.17}, "work_function_eV": {"the_layer_alone": 4.04, "with_it": 3.85}, "wavenumbers_cm-1": "1159i 88 99 131 151 182 194 283 443 541 784 838 977 999 1076 1112 1246 1325 1353 1431 1435 1453 2888 2926 2942 3009 3020", "to_the_nearest_spectators_Å": ["H4–H(l) 2.11", "C5–H(l) 2.52", "C5–H(l) 2.53"], "structure_Å": "C1 0.00 0.00 4.12; H2 0.21 -0.05 5.20; H3 -0.68 -0.83 3.87; H4 -0.52 0.95 3.92; C5 1.30 -0.10 3.34; H6 1.97 0.74 3.62; H7 1.83 -1.03 3.59; O8 1.09 -0.05 1.92; H9 -0.10 -0.28 1.37; Ru(s) 1.73 -1.04 -0.04; Ru(s) -1.02 -1.05 -0.06; H(l) -1.38 2.12 2.38; H(l) 3.64 -0.06 2.40; H(l) 0.57 -2.36 2.48"}}, "notes": ["CH3CH2OH* is bound differently on the clean face (O to 1 Ru), so the two faces' values are of unlike states."], "run_times": ["a search for a fragment's layers with the learned potential PET-MAD (124 atoms): 1,843 s on 16 vCPUs (AMD EPYC).", "anneals by molecular dynamics, and relaxations with a learned potential, and not DFT (94 atoms): 102 s on one shared H100.", "relaxations with a learned potential, and not DFT (94 atoms): 1 s on one shared H100.", "rev-vdW-DF2 relaxation of a slab in our DFT code, 4 runs (94 atoms): 94 to 155 s each on 16 vCPUs (AMD EPYC).", "rev-vdW-DF2 single point on a slab in our DFT code, with a search for lower electronic states, 3 runs (94 to 103 atoms): 31 to 462 s each on 16 vCPUs (AMD EPYC, Intel Xeon).", "a search for a fragment's poses with the learned potential PET-MAD (73 atoms): 153 s on 16 vCPUs (AMD EPYC).", "a search for a step's saddles with the learned potential PET-MAD, 2 runs (73 to 103 atoms): 774 to 1,377 s each on 16 vCPUs (AMD EPYC).", "a search for a fragment's poses among spectators with the learned potential PET-MAD (103 atoms): 475 s on 16 vCPUs (AMD EPYC).", "rev-vdW-DF2 search for a saddle and its ends in our DFT code, with the learned potential PET-MAD choosing the steps (103 atoms): 1,054 s on 16 vCPUs (Intel Xeon).", "r²SCAN+rVV10 single point on a slab in our DFT code, with a search for lower electronic states, 2 runs (94 to 103 atoms): 135 to 255 s each on 16 vCPUs (AMD EPYC, Intel Xeon).", "optB88-vdW single point on a slab in our DFT code, with a search for lower electronic states, 2 runs (94 to 103 atoms): 70 to 84 s each on 16 vCPUs (AMD EPYC, Intel Xeon).", "RPBE single point on a slab in our DFT code, with a search for lower electronic states, 2 runs (94 to 103 atoms): 39 to 162 s each on 16 vCPUs (AMD EPYC, Intel Xeon).", "rev-vdW-DF2 force constants of an adsorbate by finite differences in our DFT code, 2 runs (103 atoms): 344 to 746 s each on 16 vCPUs (AMD EPYC, Intel Xeon)."]}